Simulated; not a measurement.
{"property": "XPS core-level shifts at a defect", "host": "crystalline InGaZnO₄, with Ga and Zn ordered in rows", "formula": "InGaZnO4", "space_group": "P2/m", "defect": "Al on a site of Zn next to an interstitial O", "symbol": "Al_Zn–O_i(+1)", "charge": 1, "series": ["Core-level shifts of Al in crystalline InGaZnO₄, with Ga and Zn ordered in rows", "Core-level shifts of the host's atoms around a guest on a site of Zn next to an interstitial O in crystalline InGaZnO₄, with Ga and Zn ordered in rows"], "method": "Every value is calculated by DFT, and not measured, in the plane-wave PAW program VASP 6.6.1. The cell has 168 sites, on a lattice from r²SCAN in our DFT code, with one mean-value k-point, a cutoff of 410 eV, a finer grid for the density than usual and the PAW files Al_GW, Ga_d_GW, In_d, O and Zn. The start is the lowest state of this charge in an earlier search of many sites, shapes and spins, in r²SCAN and HSE06. Its relaxation is in the meta-GGA r²SCAN, as a closed shell. That state's bonds, charges and core levels are used to choose at most three atoms, within 5.5 Å of the defect. On that structure, r²SCAN, the screened hybrid HSE06 and the GGA PBEsol give each one's binding energy as the difference of two total energies (ΔSCF), without and with a whole core hole. Its electron leaves the cell, the valence electrons relax, and the atoms and the other core electrons are held. The hole has no spin, and there is no spin–orbit coupling. Such an energy holds a constant of the PAW file, so only its shift is given, from a reference in the same supercell. Our own code aligns each cell with the perfect one by its far atoms' core levels, and takes out the potential of a charged defect's images, as Kumagai and Oba's point charges (Phys. Rev. B 89, 195205) in the crystal's calculated static permittivity. Bader charges are from critic2, with the smooth valence density summed in the whole density's basins, so they can differ from all-electron ones. The warm-ups start from neutral atoms' density, which in a charged cell draws a harmless warning from VASP's mixer (BRMIX).", "definitions": "A positive shift is to a higher binding energy. It's that between two peaks of one sample, with one Fermi level, in the limit of few defects. A defect that moves the Fermi level also moves all the peaks together, which isn't counted. A charged defect's own potential is counted, with no screening by free carriers or by a nearby defect of the other sign. The initial-state part is from the Kohn–Sham core level in the ground state, and the screening part is the rest, which is negative where the electrons screen the hole better than at the reference. The final state is the one that an SCF with a closed shell reached, and there are no satellites, widths or intensities. Few atoms lie beside a dilute defect, so a shift doesn't show that its peak could be seen. A small v is a vacancy.", "lab_check": "This method missed its lab check, whose mark was a mean miss of 25%. On 36 shifts of a host's atom with one or two known bonds changed, r²SCAN's mean miss was 0.63 eV, or 56% of the measured shifts' mean size (59% in HSE06 and 52% in PBEsol). Of the 34 that were measured at 0.3 eV or more, it gave 33 the right sign and 1 almost no shift, but it gave the smaller shift of Si–H in silicon the wrong sign. All are lines of O, C, Si, Ge or As, so no metal's line was checked, and none was measured at a lone defect in a bulk crystal. They are of the same bond at a surface, at an interface or in a film, where its strain, screening and charge differ. Our shift was too large in 13 of the 14 where our defect was charged (mostly O–H), and too small in 15 of the 22 where it was neutral. On 6 shifts between two forms of a guest, mostly in heavily doped or implanted samples, r²SCAN's mean miss was 2.55 eV (89%), with every sign right. Most of that miss is from two shifts in SiO₂ between forms of opposite charge, which it made about 2.5 times too large.", "known_error": "In our tests in r²SCAN, a cell about twice as large moved 35 shifts at 16 charged defects by a mean 0.02 eV (1.5% of their mean size) and at most 0.08, and 12 shifts at 6 neutral ones by a mean 0.04 eV (6%) and at most 0.15, at a deep defect in silicon. A cutoff of 600 eV with harder PAW files for the light elements moved 20 shifts by a mean 0.01 eV (0.7%). Like atoms' core levels in the perfect cells differ by up to 0.04 eV, and mostly by under 0.01, so a shift of under 0.1 eV means little. Searching 61 defects again, with three times the random moves, found a lower state at 7 of their 183 stable charges (4%).", "notes": ["In our tests on a few gas molecules, the frozen core of this PAW file for Al put two Al 2p shifts a mean 0.15 eV (12%) off all-electron ΔSCF's in PySCF."], "lines": [{"line": "Al 2p", "atom": "Al2", "which": "the defect's own Al", "neighbours_in_r²SCAN": "5 O at 1.81 to 1.91 Å", "Bader_charge_in_r²SCAN_e": 2.51, "against": "the line of Al_Ga(0) in the same crystal", "shift_eV": {"r²SCAN": 0.4, "HSE06": 0.41, "PBEsol": 0.38}, "agreement_between_methods": "The three methods agree on the sign. They span 0.03 eV, or 8% of their mean size.", "parts_in_r²SCAN_eV": {"initial_state": 0.37, "screening": 0.03}, "alignment_and_images_included_in_r²SCAN_eV": 0.35, "reference_sites_in_r²SCAN": [{"neighbours": "5 O at 1.80 to 2.08 Å", "Bader_charge_e": 2.5}]}, {"line": "O 1s", "atom": "O1", "which": "part of the defect itself, on no site of O's own or sharing one", "neighbours_in_r²SCAN": "1 O at 1.46 Å, 1 Ga at 1.87 Å and 1 Al at 1.91 Å", "Bader_charge_in_r²SCAN_e": -0.78, "against": "the mean line of O's sites in the perfect crystal", "shift_eV": {"r²SCAN": 2.84, "HSE06": 3.05, "PBEsol": 2.69}, "agreement_between_methods": "The three methods agree on the sign. They span 0.36 eV, or 13% of their mean size.", "parts_in_r²SCAN_eV": {"initial_state": 2.35, "screening": 0.49}, "alignment_and_images_included_in_r²SCAN_eV": 0.34, "reference_sites_in_r²SCAN": [{"share": 0.25, "neighbours": "2 Ga at 1.88 to 2.15 Å and 2 Zn at 1.97 to 1.98 Å", "Bader_charge_e": -1.3, "shift_from_the_mean_eV": 0.07}, {"share": 0.25, "neighbours": "2 Ga at 1.89 to 1.90 Å and 2 Zn at 1.99 to 2.34 Å", "Bader_charge_e": -1.3, "shift_from_the_mean_eV": 0.27}, {"share": 0.25, "neighbours": "1 Zn at 1.98 Å and 3 In at 2.15 to 2.17 Å", "Bader_charge_e": -1.28, "shift_from_the_mean_eV": -0.24}, {"share": 0.25, "neighbours": "1 Ga at 1.94 Å and 3 In at 2.21 to 2.23 Å", "Bader_charge_e": -1.3, "shift_from_the_mean_eV": -0.1}]}, {"line": "Ga 2p", "atom": "Ga8", "which": "of the Ga at and around the defect, the one with the largest initial-state shift, which is on or near a site of its own, 1.9 Å from the nearest part of the defect", "neighbours_in_r²SCAN": "4 O at 1.83 to 1.87 Å", "Bader_charge_in_r²SCAN_e": 1.89, "against": "the line of Ga in the perfect crystal", "shift_eV": {"r²SCAN": 0.64, "HSE06": 0.67, "PBEsol": 0.61}, "agreement_between_methods": "The three methods agree on the sign. They span 0.06 eV, or 9% of their mean size.", "parts_in_r²SCAN_eV": {"initial_state": 0.66, "screening": -0.02}, "alignment_and_images_included_in_r²SCAN_eV": 0.33, "reference_sites_in_r²SCAN": [{"neighbours": "5 O at 1.88 to 2.15 Å", "Bader_charge_e": 1.93}]}], "structure_in_r²SCAN": {"shape": "One Al lies on a 5-fold site of Zn, with 5 O at 1.81 to 1.91 Å. One O lies 0.79 Å from a 4-fold site of O, with 1 O at 1.46 Å, 1 Ga at 1.87 Å and 1 Al at 1.91 Å. Those two atoms are 1.91 Å apart. Of the host's other atoms, these have drawn apart: Ga–O from 1.89 to 2.73 Å. The site of O that holds O and O is of kind 2 of 4, which has 2 Ga at 1.89 to 1.90 Å and 2 Zn at 1.99 to 2.34 Å in the perfect crystal.", "largest_force_eV_per_Å": 0.03, "triplet_above_the_closed_shell_at_this_structure_and_k_point_eV": 2.61, "nearest_and_most_shifted_atoms": {"columns": "atom, x, y and z (Å from the defect's middle), Bader charge (e), and initial-state shift (eV; Al 2p, Ga 2p, O 1s and Zn 2p) from its own site in the perfect crystal, or for one of the defect's own atoms from its reference", "rows": ["O1 0.193 -0.154 0.921 -0.78 +2.35", "Al2 -0.193 0.154 -0.920 +2.51 +0.37", "O3 -0.728 0.516 1.827 -0.71 +2.01", "O4 -0.203 1.940 -0.615 -1.44 +0.25", "O5 1.421 -0.702 -0.928 -1.41 +0.04", "O6 -0.302 0.182 -2.745 -1.41 +0.30", "O7 -1.826 -0.696 -0.659 -1.42 +0.40", "Ga8 1.616 -0.882 1.892 +1.89 +0.66", "Zn9 -2.137 -0.843 1.960 +1.32 +0.55", "Ga10 -0.297 2.326 1.927 +1.90 +0.57", "O11 3.036 0.125 1.327 -1.29 +0.64", "O12 1.528 -2.663 1.447 -1.29 +0.57", "O13 1.386 -0.720 3.707 -1.30 +0.72", "Ga14 1.366 3.002 -0.766 +1.93 +0.37", "Ga15 3.067 0.193 -0.819 +1.94 +0.29", "Ga16 -1.900 -2.632 -0.779 +1.93 +0.39", "O17 1.313 3.007 1.380 -1.29 +0.65"]}, "references": {"Al_Ga(0)": "One Al lies on a 5-fold site of Ga, with 5 O at 1.80 to 2.08 Å."}, "primitive_cell_Å": ["6.6346 0.0248 0.0275", "-1.6479 2.8543 0.0000", "1.6985 0.9806 8.6074"], "supercell_matrix": [[-2, -3, 1], [0, 3, -1], [-1, -3, -1]], "nearest_image_Å": 13.2}, "run_times": ["r²SCAN relaxation in VASP, with core levels and a triplet's single point, 2 runs (168 to 169 atoms): 2,543 to 3,347 s each on 16 vCPUs (AMD EPYC).", "r²SCAN relaxation of the perfect cell in VASP, with core levels (168 atoms): 1,183 s on 16 vCPUs (AMD EPYC).", "r²SCAN single point in VASP, and its Bader charges in critic2, 3 runs (168 to 169 atoms): 760 to 1,921 s each on 16 vCPUs (AMD EPYC).", "r²SCAN single points without a core hole and with each, in VASP, from a semilocal warm-up, 4 runs (168 to 169 atoms): 829 to 2,516 s each on 16 vCPUs (AMD EPYC, Intel Xeon).", "HSE06 single point without a core hole, in VASP, from a semilocal warm-up, 3 runs (168 to 169 atoms): 3,777 to 4,202 s each on 16 vCPUs (AMD EPYC).", "HSE06 single point with a core hole, in VASP, from a semilocal warm-up, 9 runs (168 to 169 atoms): 2,684 to 5,096 s each on 16 vCPUs (AMD EPYC, Intel Xeon).", "PBEsol single points without a core hole and with each, in VASP, from a semilocal warm-up, 4 runs (168 to 169 atoms): 487 to 3,202 s each on 16 vCPUs (AMD EPYC).", "PBEsol single point without a core hole, in VASP, from a semilocal warm-up (168 atoms): 293 s on 16 vCPUs (AMD EPYC)."]}